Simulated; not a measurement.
{"formula": "TlRhF6", "space_group": "C2/m", "property": "electric field gradients and quadrupole couplings", "method": {"name": "r²SCAN+rVV10", "program": "dft", "known_error": "In our tests on 74 crystals, 83 quadrupole couplings of various elements lay typically 10% from the measured ones, and within 25% four times in five, though small ones can be far off."}, "notes": ["The gradients are for atoms at rest. Vzz is the tensor's principal value of largest size. A site's number counts its element's sites in the structure's order.", "Spin–orbit coupling is left out, which can move the gradients at and beside Tl. In our tests it moved some heavy elements' by next to nothing, and Bi's in Bi₂Se₃ by over half.", "We haven't compared a gradient at Tl with measurement, so the known error doesn't cover it.", "The remaining notes are on the crystal's structure and ground state.", "In our tests on compounds of Rh, Ir, Pd, Pt or Au with oxygen or a halogen, the gap in r²SCAN+rVV10 was typically 30 to 50% narrower than HSE06's, which may itself be too wide."], "caution": "Some of these results are doubtful; see the notes after them.", "values": {"sites": {"Tl": {"Vzz_1e21_V_per_m2": 20.5, "asymmetry": 0.52}, "Rh": {"Vzz_1e21_V_per_m2": 6.21, "asymmetry": 0.46}, "F1": {"Vzz_1e21_V_per_m2": 21.4, "asymmetry": 0.13, "Vzz_axis": "along its bonds to Rh and Tl"}, "F2": {"Vzz_1e21_V_per_m2": -13.2, "asymmetry": 0.9, "Vzz_axis": "at 89° to its shortest bond (to Rh)"}}}, "structure": {"cell": {"a": 5.317, "b": 7.925, "c": 5.15, "beta": 101.93}, "sites": [["Tl", "2a", 0, 0, 0], ["Rh", "2d", 0, 0.5, 0.5], ["F", "4i", 0.2138, 0, 0.6866], ["F", "8j", 0.1981, 0.3397, 0.7549]], "relaxed_in": "r²SCAN+rVV10", "starting_structure": "a calculated one from the Alexandria database"}, "ground_state": {"method": "r²SCAN+rVV10", "program": "dft", "energy_above_hull_meV_per_atom": 72, "magnetic_order": "none"}, "notes_on_the_results": {"notes": ["By Löwdin's projections, F1's p orbital along the axis of Vzz holds 1.66 electrons, and the two across it 1.96 each on average; F2's p orbital along the axis of Vzz holds 1.97 electrons, and the two across it 1.78 each on average. These counts move charge from anions to cations, so they compare only between sites with like neighbours, and to about 0.03 electron. In our tests such counts followed large changes of a gradient, but not always those of about 10%.", "Where the asymmetry is near 1, Vzz's sign and axis say little."]}, "run_times": {"this_property": ["r²SCAN+rVV10 single point with electric field gradients (8 atoms, 392 k-points): 38 s on 4 vCPUs (Intel Xeon).", "r²SCAN+rVV10 single point (8 atoms, 392 k-points): 22 s on 4 vCPUs (Intel Xeon).", "Together these used 4.0 vCPU-minutes."]}}